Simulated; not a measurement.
{"formula": "SrPd2S3", "space_group": "P4_12_12", "property": "refractive index and optical absorption", "method": {"name": "r²SCAN by independent particles, moved to HSE06's gap, without excitons, local fields, phonons or spin–orbit coupling", "program": "dft", "known_error": "In our tests on 54 crystals with direct gaps over 1.2 eV, it missed the refractive index measured below the gap by 3% on average, while Abbe numbers were about a quarter too high, and absorption near the edge was often only half the measured."}, "notes": ["The onsets share the error of HSE06's gap. In our tests on nine compounds of Pd, Pt or Ir without moments, none an oxide, fluoride or chloride, HSE06 missed the measured gap by 0.3 eV on average, either way.", "Coordinates of k are in the reciprocal axes of the conventional cell.", "The remaining notes are on the crystal's structure and ground state.", "The gap in r²SCAN is typically 20 to 30% too narrow, by our tests."], "caution": "The crystal's structure or ground state is in some doubt; see the notes after the results.", "values": {"refractive_index_at_long_wavelengths": 2.75, "electronic_permittivity": 7.55, "refractive_index_at_589_nm": 3.23, "refractive_index_at_589_nm_by_polarisation": {"across c": 2.92, "along c": 3.76}, "birefringence_at_long_wavelengths": 0.41, "birefringence_at_589_nm": 0.841, "abbe_number": null, "onset_of_direct_absorption_at_1_per_μm_eV": 2.27, "onset_above_band_gap_eV": 0.37, "onset_of_direct_absorption_at_10_per_μm_eV": 2.46, "direct_absorption_at_589_nm_per_μm": 0, "efficiency_of_an_ideal_solar_cell_0.5_μm_thick_by_direct_absorption_percent": 13.9}, "structure": {"cell": {"a": 6.707, "c": 12.305}, "sites": [["Sr", "4a", 0.2234, 0.2234, 0], ["Pd", "8b", -0.0057, 0.2491, 0.3754], ["S", "4a", 0.7553, 0.7553, 0], ["S", "8b", 0.1853, 0.2447, 0.7552]], "relaxed_in": "r²SCAN", "starting_structure": "a guess, made by putting other elements into a known structure and scaling its cell"}, "ground_state": {"method": "r²SCAN", "program": "dft", "energy_above_hull_meV_per_atom": 97, "magnetic_order": "none"}, "notes_on_the_results": {"notes": ["Every transition is moved up by 0.85 eV, which makes the least direct gap 2.18 eV, as in HSE06. The band gap in HSE06 is 1.90 eV, and without phonons nothing is absorbed between the two.", "The transition across r²SCAN's least direct gap, at a point near k = (0.33, 0, 0), is forbidden or nearly so: its Kane energy 2|p|²/m is under 0.01 eV. The first transition at that point whose mean Kane energy is 1 eV or more lies 0.47 eV higher.", "Some polarisation reaches 1 per μm at 2.25 eV, and at 2.42 eV all of them do, a spread of 0.17 eV. By axis, it is first reached at 2.42 eV across c and 2.25 eV along c.", "Up to 9 eV, the mean ε₂, smoothed by 0.1 eV, has peaks of 9.1 at 3.5 eV and 7.3 at 6.3 eV.", "The mean index rises by 0.6072 from 656 to 486 nm, for an Abbe number of 3.7, which doesn't count, since the crystal absorbs at or near those wavelengths.", "Sunlight (AM1.5G) offers 17.0 mA/cm² above the band gap of 1.90 eV, of which a film 500 nm thick on a mirror, with no reflection at its front, absorbs 9.5 by direct transitions. With only the radiative loss of a perfect absorber with that gap, a film's efficiency would be 13.9%.", "The remaining notes are on the crystal's structure and ground state.", "The crystal's relaxation moved far from the starting structure."]}, "run_times": {"this_property": ["HSE06 single point with band energies (24 atoms, 32 k-points, bands at 2 k-points): 44 s on 32 vCPUs (AMD EPYC).", "r²SCAN single point with independent-particle optics (24 atoms, 36 k-points, 18-point k-mesh for the optics, 291 bands, k·p interpolation between the k-points): 2.1 min on 4 vCPUs (AMD EPYC).", "r²SCAN single point with independent-particle optics (24 atoms, 36 k-points, 1 k-point for the optics, 95 empty bands): 69 s on 4 vCPUs (AMD EPYC).", "Together these used 36 vCPU-minutes."]}}